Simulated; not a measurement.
{"formula": "PdGa", "space_group": "P2_13", "property": "pair of antisites", "of": {"defect": "Ga and Pd on each other's sites", "charge": 0}, "method": {"name": "r²SCAN supercell, relaxed in a fixed cell", "program": "dft", "known_error": "It wasn't checked against measurement; in our tests larger cells changed it by up to 0.52 eV, and may change it by more where the two atoms aren't neighbours or leave their sites."}, "notes": ["Two nearby atoms of unlike elements, from among Ga and Pd, were exchanged in a supercell of 64 atoms that repeats every 9.8 Å, and all atoms were relaxed in the fixed cell."], "caution": "The crystal's structure or ground state is in some doubt; see the notes after the results.", "values": {"energy_to_exchange_two_nearby_atoms_eV": 1.94}, "structure": {"cell": {"a": 4.905}, "sites": [["Pd", "4a", 0.3581, 0.3581, 0.3581], ["Ga", "4a", 0.6571, 0.6571, 0.6571]], "relaxed_in": "r²SCAN", "starting_structure": "a measured one from the Crystallography Open Database"}, "ground_state": {"method": "r²SCAN", "program": "dft", "energy_above_hull_meV_per_atom": 0, "magnetic_order": "none"}, "notes_on_the_results": {"notes": ["The cheapest pair is Ga–Pd (2.58 Å), whose exchange takes 1.94 eV.", "The mean distance to the atoms that were nearest to each site goes from 2.63 to 2.75 Å with Pd on Ga's site (6 Pd and 1 Ga, which end at 2.48 to 2.94 Å) and from 2.63 to 2.69 Å with Ga on Pd's site (1 Pd and 6 Ga, which end at 2.48 to 2.79 Å).", "A learned potential (PET-OMat) gave DFT its first guesses, and found no other low minimum by pushing the atoms around this pair, leaving aside any in which it goes back. Also relaxed: Ga–Pd (2.54 Å), 0.04 eV higher; Ga–Pd (2.71 Å), 0.31 eV higher. Part of that comparison is only on the relaxation's coarser k-points.", "The remaining notes are on the crystal's structure and ground state.", "Learned potentials relaxed some other structures of this formula and put them higher, and DFT didn't calculate them, so one may still be lower."]}, "run_times": {"this_property": ["The learned potential PET-OMat, relaxations of a supercell with an antisite pair (64 atoms, 3 defect positions): 32 s on 16 vCPUs (AMD EPYC).", "r²SCAN relaxation in a fixed cell, 4 runs (64 atoms, 3×3×3 k-mesh): from 51 s (5 steps) to 2.4 min (4 steps) on 16 vCPUs, summing to 7.1 min.", "r²SCAN single point, 8 runs (64 atoms): from 46 s (3×3×3 k-mesh, spin-polarised) to 10 min (250 k-points) on 16 vCPUs (AMD EPYC), summing to 26 min.", "r²SCAN single point, 2 runs (8 atoms): 8 s (6×6×6 k-mesh) and 26 s (2,000 k-points) on 4 vCPUs (AMD EPYC).", "Together these used 8.9 vCPU-hours.", "Its runs, timed or not, include those on the perfect crystal."]}}